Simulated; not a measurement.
{"formula": "Ti2SnO6", "space_group": "P-31m", "property": "point defect", "of": {"defect": "interstitial H"}, "method": {"name": "DD-RSH-CAM supercell at one k-point, with the atoms held where r²SCAN left them after a search in PBEsol, and corrected for its size", "program": "VASP 6.6.1, with our DFT code for the band gap and the permittivities, and pydefect 0.10.1 for the correction", "known_error": "Hydrogen's levels were 0.13 eV from measured ones on average in eight semiconductors, though in wide gaps it came out deep where a shallow state is also seen."}, "notes": ["Charges from +1 to −1 were calculated, in a supercell of 72 atoms whose images lie 10.0 Å apart. There, at one mean-value k-point, away from Γ, VASP relaxed nine defect structures with PBEsol, and then, with r²SCAN, the best at each charge that the defect held. A relaxation stops, often at its first step in the second functional, once it is predicted to gain under 4 meV more in the first or 8 meV in the second, and that gain is counted. One that runs out of steps may have up to 50 meV left. The size correction (after Kumagai and Oba) uses a static permittivity of 18 to 58 by axis.", "Only its likeliest places were calculated, so a lower one may have been missed. Only the nearest neighbours are listed, so longer bonds may be left out.", "A shallow level's depth isn't the hybrid's own, since the model takes its mass and permittivity from the study in r²SCAN.", "The remaining notes are on the crystal's structure and ground state.", "The gap in r²SCAN is typically 20 to 30% too narrow, by our tests."], "caution": "Some of these results are doubtful; see the notes after them.", "structure": {"cell": {"a": 5.012, "c": 4.449}, "sites": [["Ti", "2c", "1/3", "2/3", 0], ["Sn", "1b", 0, 0, 0.5], ["O", "6k", 0.3435, 0, 0.2356]], "relaxed_in": "r²SCAN", "starting_structure": "a calculated one from the Alexandria database"}, "values": {"host_band_gap_eV": 4.37, "stable_charges": [1, 0], "transition_levels": [{"charges": "+1/0", "above_valence_band_eV": 4.37, "below_conduction_band_eV": 0.0, "kind": "shallow donor"}]}, "ground_state": {"method": "r²SCAN", "program": "our DFT code", "energy_above_hull_meV_per_atom": 45, "magnetic_order": "none"}, "notes_on_the_results": {"notes": ["VASP then ran DD-RSH-CAM on two of the defect's structures and on the perfect cell, with the atoms held. Those are the states that were stable in r²SCAN or might become so, and the hybrid hasn't tested any other charge. The valence-band top is the perfect cell's highest level, moved by r²SCAN's step from its k-point to the true top, and the gap of 4.4 eV is DD-RSH-CAM's by our DFT code. These values leave out spin–orbit coupling, which hardly changes the ground state's gap. DD-RSH-CAM's share of exact exchange falls from 100% at short range to 18% at long range, which is the inverse of the crystal's electronic permittivity, and is half way between at 0.3 Å. Where a band edge is made of d levels whose shell isn't full, DD-RSH-CAM's gap can be far too wide: by 1 to 3 eV in the monoxides from MnO to NiO (Liu et al., 2020, J. Phys.: Condens. Matter 32, 015502). In our tests it is 0.7 eV too wide in TiO₂, whose shell is empty, and in LiCoO₂, whose cobalt has no moment, it is 6.5 eV where HSE06 gives 4.2.", "As the Fermi level rises through the gap, the defect's charge goes from +1 to 0. (+1/0) is shallow: no deeper state of its electron was found, and a hydrogen-like model with a calculated band mass of 0.87 free-electron masses binds it by under 0.01 eV. No negative state was found to be stable in the gap.", "Counting from the valence-band top, the study from r²SCAN's energies, in HSE06's gap of 3.5 eV, has (+1/0) shallow, under 0.01 eV from the conduction-band bottom by a hydrogen-like model.", "At a charge of +1, it has 1 O at 1.08 Å.", "In DD-RSH-CAM some of the charge is in a band at a charge of 0, so that state is left out.", "These further numbers aren't settled. A state at a charge of 0 isn't counted, since some of the charge is in a band. If it is counted, then by DD-RSH-CAM's own states, at +1 and 0, (+1/0) lies 0.02 eV below the conduction-band bottom. The energy of so spread an electron depends on the cell. At its one k-point, the perfect crystal's lowest empty level lies 0.36 eV above the conduction-band bottom, and the electron gains up to 0.35 eV by exchange with itself."]}, "run_times": {"this_property": ["Our DFT code, r²SCAN DFPT permittivity and Born charges with their ground state (9 atoms, 150 k-points, further k-points of its own for the field's response): 13 s on 4 vCPUs (Intel Xeon 6975P-C).", "Our DFT code, RPA@r²SCAN dielectric matrix at one q-point with its ground state (9 atoms, 2×2×2 k-mesh, 869 empty bands, 150 eV screening cutoff): 7 s on 4 vCPUs (AMD EPYC).", "Our DFT code, DD-RSH-CAM single point (9 atoms, 5×5×5 k-mesh): 17 s on 16 vCPUs (Intel Xeon).", "Our DFT code, DD-RSH-CAM's screened stand-in single point with band energies (9 atoms, 5×5×5 k-mesh, bands at 5 k-points): 53 s on 16 vCPUs (Intel Xeon).", "Our DFT code, r²SCAN single point (9 atoms, 5×5×5 k-mesh): 5 s on 4 vCPUs (Intel Xeon 6975P-C).", "Our DFT code, HSE06 single point with band energies (9 atoms, 5×5×5 k-mesh, bands at 5 k-points): 22 s on 16 vCPUs (AMD EPYC).", "Our DFT code, r²SCAN single point with band energies (9 atoms, 252 k-points, bands at 4 k-points): 5 s on 4 vCPUs (Intel Xeon 6975P-C).", "Our DFT code, r²SCAN DFPT Γ-point phonons, permittivity and Born charges with their ground state (9 atoms, 150 k-points, further k-points of its own for the field's response): 42 s on 4 vCPUs (Intel Xeon 6975P-C).", "pydefect, finite-size charge corrections, 11 runs: 2 to 3 s each on 4 vCPUs, summing to 25 s.", "Its runs, timed or not, include those on the perfect crystal, and the semilocal search for the defect's structures."]}}